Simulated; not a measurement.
{"formula": "Li4Ta3NbO12", "space_group": "R3", "property": "elastic stiffness", "method": {"name": "r²SCAN, from the stresses under strains of about 1% with the atoms relaxed, at 0 K", "program": "dft", "known_error": "In our tests of r²SCAN on semiconductors and insulators without moments, the bulk modulus was typically 6% from the measured one (167 crystals), and the shear modulus 4%, mostly too high (57)."}, "notes": ["The constants are the independent ones, in Voigt's notation, with x along a and y in the plane of a and b.", "The first three moduli are a polycrystal's, as Hill's means of Reuss's and Voigt's bounds, and they give the sound speeds and the Debye temperature. The hydrostatic bulk modulus is a single crystal's, in the limit of zero pressure. The minimum conductivity is Cahill's estimate of what vibrations alone would carry in the same solid fully disordered, at high temperature, and isn't the crystal's.", "An elastically stable crystal can still have unstable vibrations.", "The values leave out spin–orbit coupling.", "The remaining notes are on the crystal's structure and ground state.", "In a wide-gap oxide of Ti, V, Nb, Ta, Mo or W, the gap in r²SCAN is typically 0 to 15% below the measured edge of absorption, by our tests."], "values": {"bulk_modulus_GPa": 129, "shear_modulus_GPa": 85.7, "young_modulus_GPa": 211, "poisson_ratio": 0.23, "elastically_stable": true, "elastic_constants_GPa": {"C11": 232, "C12": 56.8, "C13": 80.4, "C33": 273, "C44": 84.6, "C14": 1.4, "C15": 0.3}, "density_g_per_cm3": 6.75, "hydrostatic_bulk_modulus_GPa": 128, "bulk_modulus_bounds_GPa": [128, 130], "shear_modulus_bounds_GPa": [85.6, 85.9], "universal_anisotropy_index": 0.03, "bulk_over_shear_modulus": 1.51, "young_moduli_along_x_y_z_GPa": [203, 203, 228], "linear_compressibilities_along_x_y_z_per_TPa": [2.93, 2.93, 1.94], "longitudinal_sound_speed_km_per_s": 6.01, "transverse_sound_speed_km_per_s": 3.56, "mean_sound_speed_km_per_s": 3.95, "debye_temperature_K": 536, "minimum_lattice_thermal_conductivity_W_per_m_K": 1.5}, "structure": {"cell": {"a": 5.136, "c": 27.638}, "sites": [["Li", "3a", 0, 0, 0], ["Li", "3a", 0, 0, 0.2489], ["Li", "3a", 0, 0, 0.4987], ["Li", "3a", 0, 0, 0.7482], ["Ta", "3a", 0, 0, 0.1405], ["Ta", "3a", 0, 0, 0.3905], ["Ta", "3a", 0, 0, 0.8904], ["Nb", "3a", 0, 0, 0.6402], ["O", "9b", 0.0459, 0.7025, 0.3567], ["O", "9b", 0.0469, 0.3439, 0.1067], ["O", "9b", 0.0469, 0.3436, 0.6066], ["O", "9b", 0.0471, 0.703, 0.8567]], "relaxed_in": "r²SCAN", "starting_structure": "an ordered model of a disordered alloy, made by putting other elements into a structure from the Materials Project or the Crystallography Open Database and relaxing it with the learned potential PET-OMat"}, "ground_state": {"method": "r²SCAN", "program": "dft", "energy_above_hull_meV_per_atom": 1, "magnetic_order": "none"}, "run_times": {"this_property": ["r²SCAN relaxation in a fixed cell for the elastic constants, 5 runs (20 atoms, 108 k-points): from 26 s (4 steps) to 2.5 min (8 steps) on 4 vCPUs, summing to 7.0 min."]}}